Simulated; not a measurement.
{"formula": "Mn2CrGeS6", "space_group": "R3", "property": "lattice thermal conductivity", "of": {"temperature_K": 600}, "method": {"name": "the phonons' Boltzmann equation with three-phonon, four-phonon and isotope scattering but none by electrons or spins, and wave-like tunnelling between branches, on forces from r²SCAN", "program": "The DFT code, phono3py 4.13 and FourPhonon 1.3, with our own scripts for the force constants", "known_error": "In our test on six metals, against the lattice's part in published calculations that have the electrons' scattering, three came within 15% and three were about 2 to 4 times too high, and four carbides and nitrides that we checked for their high values were 4 to 9 times too high."}, "notes": ["The crystal is taken as perfectly ordered, and any mixing of its elements on one kind of site, as in a solid solution, would usually lower the conductivity, and greatly if their masses differ widely.", "The conductivity is a mean over directions, for the perfect lattice as it is at 0 K, whether or not that survives to this temperature.", "The force constants were fitted to the forces in 142 randomly displaced supercells, without the long-range forces of Born charges, which need a gap.", "The forces are those of the ferromagnetic state that was calculated, at 0 K. Heat that the spins carry is left out, and so is their scattering of phonons. That scattering would lower the lattice's part, above all where the spins are disordered.", "In r²SCAN the crystal has no gap, or one of under 0.1 eV. Heat that electrons carry, which is most of a good metal's, is left out, and so is their scattering of phonons. In our test, InAs, InSb and black phosphorus, whose calculated gaps are under 0.1 eV, came within 13% of their measured conductivities. Cu, TiC and θ-TaN came within 15% of the lattice's part in published calculations that have that scattering, but W was 4 times as high. Al was about 2 to 3.5 times as high as published even without it. TiN, HfN, TaC and NbC, which were checked for their high values, were 4 to 9 times as high as published lattice parts.", "The strongest bonds set the cubic forces' share, which says little of a loosely held atom.", "The carriers' medians are weighted by the heat that each mode carries, and that of the free path needn't be the product of the other two. These medians follow whichever modes still carry the heat, so more scattering can raise them.", "Branches are counted from the lowest at each wavevector.", "The phonons' mesh has 1,089 wavevectors, and a listed mode's share of the heat is that of all its equivalent wavevectors together. The modes nearest Γ also stand for the longer waves that the mesh misses, so their shares, and those of the lowest frequencies, depend on the mesh.", "Tunnelling between branches is in the conductivity, and is left out of the shares of the heat and of the medians.", "An element's sites are numbered in the order in which the structure lists them.", "The heat capacity and the diffusivity too are the vibrations' alone.", "The supercells' electrons are smeared by 0.2 eV, which weakens any anomaly that comes from the Fermi surface.", "Wavevectors q are in the reciprocal axes of the conventional cell.", "The remaining notes are on the crystal's structure and ground state.", "Without a U, r²SCAN can turn an insulating sulfide or selenide with moments into a metal, as r²SCAN did GaV₄S₈ in our tests, though most such metals had no gap in HSE06 either.", "r²SCAN can give a metal moments that are too large, or that the real one lacks, and can choose the wrong order."], "caution": "Some of these results are doubtful; see the notes after them.", "structure": {"cell": {"a": 6.144, "c": 16.541}, "sites": [["Mn", "3a", 0, 0, 0], ["Mn", "3a", 0, 0, 0.4958], ["Cr", "3a", 0, 0, 0.6891], ["Ge", "3a", 0, 0, 0.1954], ["S", "9b", -0.0015, 0.6861, 0.0916], ["S", "9b", 0.0147, 0.3083, 0.5933]], "relaxed_in": "r²SCAN", "starting_structure": "a calculated one from the Alexandria database"}, "values": {"conductivity_W_per_m_K": 1.8, "conductivity_by_axis_W_per_m_K": {"a": 1.8, "b": 1.8, "c": 1.8}, "isotopically_pure_conductivity_W_per_m_K": 1.8, "conductivity_in_100_nm_grains_W_per_m_K": 1.5, "frequency_below_which_heat_is_carried_in_100_nm_grains_cm-1": {"50%": 65, "90%": 157}, "percent_of_heat_by_the_lowest_three_branches_in_100_nm_grains": 76, "lattice_thermal_diffusivity_mm2_per_s": 0.79, "isochoric_heat_capacity_MJ_per_m3_K": 2.24, "heat_carriers": {"median_free_path_nm": 14, "median_speed_km_per_s": 2.9, "median_lifetime_ps": 3.9, "percent_of_heat_capacity_that_carries_half_the_heat": 0.63}, "frequency_below_which_heat_is_carried_cm-1": {"50%": 57, "90%": 147}, "percent_of_heat_by_frequency_cm-1": {"0 to 20": 5, "20 to 40": 29, "40 to 60": 20, "60 to 80": 19, "80 to 100": 7, "100 to 120": 4, "120 to 140": 4, "140 to 160": 5, "160 to 180": 2, "180 to 200": 1, "over 200": 5}, "percent_of_heat_by_branch": {"1": 24, "2": 25, "3": 31, "4": 2, "5": 2, "6": 3, "7 to 30": 13}, "modes_that_carry_the_most_heat": [{"branch": 3, "at": "q = (1/11, 0, 0)", "equivalent_wavevectors": 6, "frequency_cm-1": 34, "speed_km_per_s": 5.8, "lifetime_ps": 17, "percent_of_heat": 8.7}, {"branch": 3, "at": "q = (0, 0, 1/3)", "equivalent_wavevectors": 2, "frequency_cm-1": 38, "speed_km_per_s": 5.5, "lifetime_ps": 19, "percent_of_heat": 4.0}, {"branch": 2, "at": "q = (1/11, 0, 0)", "equivalent_wavevectors": 6, "frequency_cm-1": 19, "speed_km_per_s": 3.3, "lifetime_ps": 18, "percent_of_heat": 2.9}, {"branch": 1, "at": "q = (1/11, 0, 1/3)", "equivalent_wavevectors": 6, "frequency_cm-1": 27, "speed_km_per_s": 3.0, "lifetime_ps": 20, "percent_of_heat": 2.8}, {"branch": 2, "at": "q = (0, 1/11, 1/3)", "equivalent_wavevectors": 6, "frequency_cm-1": 27, "speed_km_per_s": 3.1, "lifetime_ps": 18, "percent_of_heat": 2.7}, {"branch": 1, "at": "q = (1/11, 0, 0)", "equivalent_wavevectors": 6, "frequency_cm-1": 17, "speed_km_per_s": 3.1, "lifetime_ps": 18, "percent_of_heat": 2.6}, {"branch": 3, "at": "q = (1/11, 1/11, 0)", "equivalent_wavevectors": 6, "frequency_cm-1": 58, "speed_km_per_s": 5.6, "lifetime_ps": 6.5, "percent_of_heat": 2.5}, {"branch": 3, "at": "q = (1/11, 0, 1/3)", "equivalent_wavevectors": 6, "frequency_cm-1": 50, "speed_km_per_s": 5.4, "lifetime_ps": 5.6, "percent_of_heat": 2.5}], "heat_capacity_weighted_anharmonic_linewidth_percent_of_frequency": 4.5, "cubic_forces_at_classical_thermal_displacements_percent_of_harmonic": 26, "four_phonon_percent_of_heat_carrying_phonons_scattering": 9, "tunnelling_percent_of_conductivity": 23}, "ground_state": {"method": "r²SCAN", "program": "dft", "energy_above_hull_meV_per_atom": 130, "magnetic_order": "ferromagnetic"}, "notes_on_the_results": {"notes": ["The conductivity would be 8% higher without four-phonon scattering, and unchanged in the relaxation-time approximation.", "Our own correction for the longest sound waves, which phono3py's mesh samples poorly, gives 10% of the conductivity.", "The grains' walls are taken to scatter every phonon. The conductivity in grains includes 0.41 W/(m K) of tunnelling, which was calculated again with the walls' scattering added to the modes' widths.", "Tunnelling isn't calculated again for the mean values without four-phonon scattering and with one isotope of each element, but is held at 0.41 W/(m K).", "By the fitted force constants, the lowest optical mode at Γ is 99 cm⁻¹, moving the atoms mostly along c, with 50% of its kinetic energy on Ge, 28% on Mn (23% on Mn2) and 18% on S; and the lowest mode of the waves that double the cell, at q = (1/2, 0, 1/2), is 77 cm⁻¹, moving the atoms mostly along c, with 55% of its kinetic energy on Ge, 23% on S (15% on S1) and 22% on Mn (18% on Mn1). A mode can be low because its atoms are heavy, so these shares needn't show which atom is held most loosely.", "At 600 K its phonons are strongly damped. Heat then also shifts their frequencies, which is left out, and can change the value by a third or more.", "A separate calculation of its harmonic spectrum, by frozen waves, found no imaginary mode at its own wavevectors."]}, "run_times": {"this_property": ["Drawing of randomly displaced supercells: 1 s on 4 vCPUs (Intel Xeon).", "r²SCAN single point, 146 runs (spin-polarised): from 16 s (30 atoms, 32 k-points) to 3.2 min (50 atoms, 72 k-points) on 16 vCPUs, summing to 2.5 h.", "phono3py and FourPhonon, phonon Boltzmann transport with three-phonon scattering and randomly sampled four-phonon processes, after a fit of force constants to given forces (10 atoms, 1,089 three-phonon q-points): 3.8 min on 16 vCPUs (AMD EPYC).", "Together these used 41 vCPU-hours."]}}